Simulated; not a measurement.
{"fragment": "SiBr2Cl2", "formula": "SiBr2Cl2", "face": "ScSi(010)", "about": "Part of a network of reactions for the thermal atomic layer deposition of ScSi on itself. The slab was cut from the crystal at rev-vdW-DF2's lattice (a = 3.975, b = 9.870, c = 3.658 Å), and is 7.6 Å thick, with its lowest 50% of atoms held and Sc and Si outermost. In rev-vdW-DF2 it had the lowest surface energy of 26 endings of 9 low-index faces that aren't polar, each in its smallest cell, at chemical potentials midway between those of the film's equilibria with its two neighbouring solids. In rev-vdW-DF2's tests of this slab with Cl, CO and an adatom, a finer k-mesh than the energies' moved an energy of adsorption by up to 0.01 eV (0.6%), a wider cell (where the site was the same) by 0.007 eV (0.3%), and more held layers by 0.02 eV (1.1%), where the percentages are of those energies' mean size. Its low work function can bring the program's warning of density in the vacuum, but 7.5 Å more vacuum moved the energies of HN(CH₃)₂, CH₃ and Br by at most 0.001 eV (0.1% of their binding).", "method": "Plane-wave PAW DFT. rev-vdW-DF2 made the structures and vibrations, from starts that learned potentials proposed, and r²SCAN+rVV10, optB88-vdW and RPBE are single points on those structures. optB88-vdW is close kin to rev-vdW-DF2, so their agreement shows little, and RPBE has no dispersion, so it binds large fragments too weakly. A star marks what is adsorbed. Each fragment is alone in its cell on a clean face, where a film that grows is crowded and rough. Energies are electronic, with no zero-point energy unless they say so. The slab is Sc32Si32, with its lowest 32 atoms held, in a cell of 1.16 nm² by 27.5 Å, with a dipole correction. Its k-mesh is 2×2 shifted for structures and 3×3 for energies, which are extrapolated from a Gaussian smearing of 0.2 eV. Each energy had a search for lower electronic states. rev-vdW-DF2's also tested for a magnet, and the other methods have spin only where it found one. Free molecules and solids were relaxed in rev-vdW-DF2 too, in cells and meshes of their own, and each method has one cutoff for them and the slab. Atoms count as bonded within 1.22 times the sum of their covalent radii plus 0.1 Å, and hollows of different stacking aren't told apart. Wavenumbers are with the slab held still, so by the reduced mass the stretch of a bond to one of its atoms is too low, by up to about half where that atom is much the lighter.", "search": "The learned potential PET-MAD relaxed 112 starts, which were made by bringing the free molecule down onto the face, so a form that lies behind a barrier isn't among them. It then tried 96 changes to the lowest. Another learned potential relaxed 144 more starts. DFT relaxed 5 of the proposed structures.", "known_errors": ["Against 9 binding energies of H, O and small molecules on Ru, Rh and Ir, derived from measurements, the mean absolute error was 0.33 eV (29% of the mean size) in rev-vdW-DF2, 0.49 (43%) in r²SCAN+rVV10, 0.33 (29%) in optB88-vdW and 0.29 (25%) in RPBE. In rev-vdW-DF2, all of them were too strong. RPBE's error is mostly that of NH₃ and two alkanes, which it binds too weakly or not at all. In rev-vdW-DF2, 7 differences between them of over 0.2 eV (0.61 on average) were 25% off, and 100% had the right sign. So rev-vdW-DF2 missed our pass mark (0.2 eV and 25%, with differences under 50% off and 85% right in sign). Trends between faces are barely tested. No measured case had a halogen, a precursor or a large ligand, or was on Mo or a compound.", "A random 75 early fragments were searched again, about three times as hard and from another seed. In rev-vdW-DF2 that found a state over 0.1 eV lower (3% of a mean formation energy) in 6 of them, by at most 0.8 eV. The larger ones among them had had about 50 to 65 starts on PET-MAD, where later ones have 112."], "first_starts_that_became_something_else_on_PET-MAD": {"SiBrCl2* + Br*": 29, "2 Br* + 2 Cl* + Si*": 27, "SiBr2Cl* + Cl*": 11, "SiCl2* + 2 Br*": 10, "others": 21}, "outcome": "No minimum was found in which it stays whole. In rev-vdW-DF2 the lowest of its starts relaxed to SiBrCl2* + Br*.", "run_times": ["a search for a fragment's poses with the learned potential PET-MAD (69 atoms): 1,373 s on 16 vCPUs (Intel Xeon).", "relaxations with a learned potential, and not DFT (69 atoms): 31 s on one shared H100.", "rev-vdW-DF2 relaxation of a slab, 6 runs (64 to 69 atoms): 66 to 996 s each on 16 vCPUs (AMD EPYC, Intel Xeon).", "rev-vdW-DF2 single point on a slab, with a search for lower electronic states, 2 runs (64 atoms): 44 to 457 s each on 16 vCPUs (Intel Xeon).", "r²SCAN+rVV10 single point on a slab, with a search for lower electronic states (64 atoms): 309 s on 16 vCPUs (Intel Xeon).", "optB88-vdW single point on a slab, with a search for lower electronic states (64 atoms): 57 s on 16 vCPUs (Intel Xeon).", "RPBE single point on a slab, with a search for lower electronic states (64 atoms): 38 s on 16 vCPUs (AMD EPYC)."]}